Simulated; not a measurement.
{"formula": "YBiO4", "space_group": "P2_1/c", "property": "spin–orbit splittings at the band edges", "method": {"name": "r²SCAN with spin–orbit coupling", "program": "dft", "known_error": "In our tests on 11 semiconductors with no atom heavier than tellurium, r²SCAN's split-off energies were typically 5% under the measured ones (in Carrier and Wei, arXiv:cond-mat/0403409), while its gaps are usually too narrow, and its spin splittings have had only one test against measurement (Sakano et al., arXiv:1205.3005)."}, "notes": ["The bands, and so the gap, were made self-consistent with spin–orbit coupling, with no atom moved.", "The crystal has an inversion, which with time reversal keeps every level twofold, so no band's spins are split.", "Coordinates of k are in the reciprocal axes of the conventional cell.", "The remaining notes are on the crystal's structure and ground state.", "The gap in r²SCAN is typically 20 to 30% too narrow, by our tests."], "values": {"r²SCAN_gap_without_the_coupling_eV": 1.39, "r²SCAN_gap_with_the_coupling_eV": 1.41, "valence_top_at": "near k = (0.29, 0, 0.29)", "conduction_bottom_at": "Γ", "valence_spin_splitting_meV": 0, "valence_spin_splitting_coefficient_α_eV_Å": 0, "conduction_spin_splitting_meV": 0, "conduction_spin_splitting_coefficient_α_eV_Å": 0}, "structure": {"cell": {"a": 7.716, "b": 5.446, "c": 7.712, "beta": 96.36}, "sites": [["Y", "4e", 0.1343, 0.2315, 0.3858], ["Bi", "4e", 0.3389, 0.7275, 0.1795], ["O", "4e", 0.1085, 0.5074, 0.1663], ["O", "4e", 0.1623, 0.0037, 0.112], ["O", "4e", 0.3296, 0.5941, 0.9249], ["O", "4e", 0.419, 0.0986, 0.8215]], "relaxed_in": "r²SCAN", "starting_structure": "a calculated one from the Alexandria database"}, "ground_state": {"method": "r²SCAN", "program": "dft", "energy_above_hull_meV_per_atom": 0, "magnetic_order": "none"}, "notes_on_the_results": {"notes": ["Without the coupling, neither edge is a threefold level that lies clear of the other bands, so no split-off energy is given."]}, "run_times": {"this_property": ["r²SCAN+SOC single point with band energies (24 atoms, 32 k-points, with a search for the band edges over many further k-points): 32 s on 16 vCPUs (AMD EPYC)."]}}